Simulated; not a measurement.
{"formula": "LiAg2CeCl8", "space_group": "P2/m", "property": "refractive index and optical absorption", "method": {"name": "r²SCAN+rVV10 by independent particles, moved to HSE06's gap, without excitons, local fields, phonons or spin–orbit coupling", "program": "dft", "known_error": "We have no test on magnets, and in our tests on 54 other crystals with direct gaps over 1.2 eV, it missed the refractive index measured below the gap by 3% on average."}, "notes": ["In a magnet one shift for all transitions is crude, and those within an ion's own shell, which colour many such crystals, are missing. r²SCAN+rVV10 misplaces the f levels of Ce, so the transitions from or to them are unreliable.", "The onsets share the error of HSE06's gap. We have no test on such magnets, and in our tests on 44 magnetic insulators of 3d metals HSE06 missed the measured gap by 0.7 eV on average.", "The remaining notes are on the crystal's structure and ground state.", "r²SCAN leaves the 4f electron of trivalent Ce at the Fermi level, which can make an insulator a metal. A partly filled 4f shell has several states in r²SCAN, and a calculation can end in one that is up to 0.1 eV per atom above the lowest.", "r²SCAN+rVV10 can choose the wrong magnetic order, or give one to a crystal that really has none."], "caution": "Some of these results are doubtful; see the notes after them.", "values": {"refractive_index_at_long_wavelengths": 3.61, "electronic_permittivity": 13.0, "refractive_index_at_589_nm": 1.72, "refractive_index_at_589_nm_by_polarisation": {"at 35° from a": 1.49, "along b": 1.64, "at 31° from c": 2.08}, "birefringence_at_long_wavelengths": 3.153, "birefringence_at_589_nm": 0.591, "abbe_number": null, "onset_of_direct_absorption_at_1_per_μm_eV": 0.33, "onset_above_band_gap_eV": 0.07, "onset_of_direct_absorption_at_10_per_μm_eV": 0.35, "direct_absorption_at_589_nm_per_μm": 24, "efficiency_of_an_ideal_solar_cell_0.5_μm_thick_by_direct_absorption_percent": 3.2}, "structure": {"cell": {"a": 6.032, "b": 7.544, "c": 6.482, "beta": 94.12}, "sites": [["Li", "1a", 0, 0, 0], ["Ag", "2l", 0.5, 0.2298, 0.5], ["Ce", "1b", 0, 0.5, 0], ["Cl", "2m", 0.243, 0, 0.341], ["Cl", "2n", 0.2682, 0.5, 0.3535], ["Cl", "4o", 0.2353, 0.2463, 0.8528]], "relaxed_in": "r²SCAN+rVV10", "starting_structure": "a calculated one from the Alexandria database"}, "ground_state": {"method": "r²SCAN+rVV10", "program": "dft", "energy_above_hull_meV_per_atom": 41, "magnetic_order": "ferromagnetic", "kind_of_order_is_decided_in_this_method": false}, "notes_on_the_results": {"notes": ["Every transition is moved up by 0.14 eV, which makes the least direct gap 0.33 eV, as in HSE06. The band gap in HSE06 is 0.26 eV, and without phonons nothing is absorbed between the two.", "The transition across r²SCAN+rVV10's least direct gap, at Γ, is weak: its Kane energy 2|p|²/m is 0.12 eV, as a mean over polarisations. No transition at that point up to 3.0 eV higher has a mean Kane energy of 1 eV. But absorption is strong just above that gap, so the transition across the least direct gap doesn't describe the edge.", "Some polarisation reaches 1 per μm at 0.33 eV, and at 1.01 eV all of them do, a spread of 0.68 eV. The first polarisation lies along b and the last at 42° from a, 90° apart.", "Up to 7 eV, the mean ε₂, smoothed by 0.1 eV, has peaks of 2.4 at 1.0 eV, 4.5 at 2.0 eV, 1.1 at 5.3 eV and 2.6 at 6.6 eV.", "Light of 589 nm lies above the direct gap, so the index there is the real part of a complex one, which we haven't tested and which can change fast with the wavelength. The mean index doesn't rise from 656 nm to 486, where it is 2.61 and 1.90, so it has no Abbe number.", "Sunlight (AM1.5G) offers 69.0 mA/cm² above the band gap of 0.26 eV, of which a film 500 nm thick on a mirror, with no reflection at its front, absorbs 66.1 by direct transitions. With only the radiative loss of a perfect absorber with that gap, a film's efficiency would be 3.2%.", "Where absorption is strong near so narrow a direct gap, a small error in that gap changes the index greatly, even at long wavelengths. So the index, the permittivity and any birefringence may be far off.", "The remaining notes are on the crystal's structure and ground state.", "The crystal's strongest bonds, judged by their lengths, formed layers before its relaxation, and now form a three-dimensional network.", "The magnetic order is undecided, since the lowest states are too close to rank with confidence.", "In r²SCAN+rVV10, a gap as narrow as this crystal's is often half the real one, or less."]}, "run_times": {"this_property": ["HSE06 single point with band energies, 2 runs (12 atoms, 36 k-points, spin-polarised): 5.2 min (bands at 6 k-points) and 6.0 min (bands at 7 k-points) on 16 vCPUs (Intel Xeon).", "PBEsol+U single point (12 atoms, 8 k-points, spin-polarised): 19 s on 4 vCPUs (Intel Xeon).", "HSE06 single point (12 atoms, 36 k-points, spin-polarised): 2.4 min on 16 vCPUs (Intel Xeon).", "r²SCAN+rVV10 single point with independent-particle optics, 2 runs (12 atoms, 320 k-points, spin-polarised): 54 s (1 k-point for the optics, 28 empty bands) and 16 min (67 empty bands, k·p interpolation between the k-points) on 16 vCPUs.", "Together these used 8.1 vCPU-hours."]}}